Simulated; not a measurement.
{"formula": "BaSr3O4", "space_group": "Cmmm", "property": "point defect", "of": {"defect": "Sr on Ba's site"}, "method": {"name": "HSE06 supercell at one k-point, with the atoms held where r²SCAN left them after a search in PBEsol, and corrected for its size", "program": "VASP 6.6.1, with our DFT code for the band gap and the permittivities, and pydefect 0.10.1 for the correction"}, "notes": ["Charges from +2 to −2 were calculated, in a supercell of 48 atoms whose images lie 9.8 Å apart. There, at one mean-value k-point, away from Γ, VASP relaxed 16 defect structures with PBEsol, and then, with r²SCAN, the best at each charge that the defect held. A relaxation stops, often at its first step in the second functional, once it is predicted to gain under 4 meV more in the first or 8 meV in the second, and that gain is counted. One that runs out of steps may have up to 50 meV left. The size correction (after Kumagai and Oba) uses a static permittivity of 23 to 25 by axis.", "An electron that might trap itself beside it wasn't sought.", "The remaining notes are on the crystal's structure and ground state.", "The gap in r²SCAN is typically 20 to 30% too narrow, by our tests."], "caution": "Some of these results are doubtful; see the notes after them.", "structure": {"cell": {"a": 7.45, "b": 10.521, "c": 3.715}, "sites": [["Ba", "2a", 0, 0, 0], ["Sr", "2b", 0.5, 0, 0], ["Sr", "4f", 0.25, 0.25, 0.5], ["O", "4h", 0.261, 0, 0.5], ["O", "4i", 0, 0.255, 0]], "relaxed_in": "r²SCAN", "starting_structure": "a calculated one from the Alexandria database"}, "values": {"stable_charges": null, "transition_levels": null}, "ground_state": {"method": "r²SCAN", "program": "our DFT code", "energy_above_hull_meV_per_atom": 26, "magnetic_order": "none"}, "notes_on_the_results": {"notes": ["VASP then ran HSE06 on two of the defect's structures and on the perfect cell, with the atoms held. Those are the states that were stable in r²SCAN or might become so, and the hybrid hasn't tested any other charge. The valence-band top is the perfect cell's highest level, moved by r²SCAN's step from its k-point to the true top, and the gap of 4.2 eV is HSE06's by our DFT code.", "Its levels in HSE06 aren't settled, since the study in r²SCAN, with self-interaction taken out, traps a hole on it, and the hybrid binds it less than that study does, and by under 0.6 eV if at all, on a structure from that study.", "Counting from the valence-band top, the study from r²SCAN's energies, in the same gap, has (+1/0) at 0.40 eV. That study's energy at a charge of +1 isn't plain r²SCAN's, whose self-interaction tends to spread a carrier. The trapped hole's energy is taken from its orbital, as calculated in the same structure without that carrier. Not all of that study's levels are settled.", "These further numbers aren't settled. By HSE06's own states, at +1 and 0, (+1/0) lies 0.08 eV above the valence-band top. The energy of so spread a hole depends on the cell. At its one k-point, the perfect crystal's highest filled level lies 0.13 eV below the valence-band top, and the hole gains up to 0.15 eV by exchange with itself.", "The remaining notes are on the crystal's structure and ground state.", "Learned potentials relaxed some other structures of this formula and put them higher, and DFT didn't calculate them, so one may still be lower."], "on_the_method": {"known_error": "This sort of defect wasn't checked systematically, but donors' levels deeper than 0.1 eV were 0.3 eV from measured ones on average, and anion vacancies' 0.5 eV."}}, "run_times": {"this_property": ["Our DFT code, r²SCAN single point (8 atoms, 54 k-points): 6 s on 4 vCPUs (AMD EPYC).", "Our DFT code, HSE06 single point with band energies (8 atoms, 45 k-points, bands at 3 k-points): 23 s on 16 vCPUs (AMD EPYC).", "Our DFT code, r²SCAN single point with band energies (8 atoms, 128 k-points, bands at 4 k-points): 5 s on 4 vCPUs (AMD EPYC).", "Our DFT code, r²SCAN DFPT Γ-point phonons, permittivity and Born charges with their ground state (8 atoms, 54 k-points, further k-points of its own for the field's response): 15 s on 16 vCPUs (AMD EPYC).", "pydefect, finite-size charge corrections, 18 runs: 2 to 5 s each on 4 vCPUs, summing to 44 s.", "Its runs, timed or not, include those on the perfect crystal, and the semilocal search for the defect's structures."]}}